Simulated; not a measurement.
{"series": "The ions of RuCpCl(CO)ₙ, in the gas", "what_changes": "the number of CO ligands, n", "about": "These values are gathered from the members' own records, and the series may have further members that aren't given here. A pair of members is compared in the methods that have both. The methods disagree on it if two put it in opposite orders, each by more than any stated margin, and it's otherwise too close to tell if one is within that margin. Signs are counted likewise. A percentage is null where the mean size is within the margin. Agreement between methods doesn't show that they're right.", "quantities": [{"quantity": "the vertical ionisation energy, in eV", "methods_and_checks": ["Single points in PySCF, in a triple-zeta basis with diffuse functions (quadruple zeta for CCSD(T)), on ωB97X-D3(BJ) structures, with a shared spin–orbit shift and, unless the value is vertical, zero-point energy. A member may never have been made. The check that follows covers only the members that are marked as within it. On 24 measured vertical ionisation energies of transition metals' compounds (d⁰ and d¹⁰ halides and oxides, metallocenes and two carbonyls), ωB97M-V is off by a mean of 0.22 eV (2.3%), which passes the limit of 5% that was set beforehand, as do its trends."], "members": [{"member": "RuCpCl", "ωB97M-V": 7.95, "PBE0-D3(BJ)": 7.78, "r²SCAN-D4": 7.71, "B2GP-PLYP-D3(BJ)": 7.87, "CCSD(T)": 8.03}, {"member": "RuCpCl(CO)", "ωB97M-V": 8.15, "PBE0-D3(BJ)": 8.07, "r²SCAN-D4": 8.0, "B2GP-PLYP-D3(BJ)": 8.26}, {"member": "RuCpCl(CO)2", "ωB97M-V": 8.27, "PBE0-D3(BJ)": 8.16, "r²SCAN-D4": 8.08, "B2GP-PLYP-D3(BJ)": 8.26}], "agreement": {"margin": 0.05, "all methods": {"on_each_member's_sign": {"agree": 3, "disagree": 0}, "on_each_pair's_order": {"agree": 2, "disagree": 0, "too_close_to_tell": 1}}, "PBE0-D3(BJ) against ωB97M-V": {"on_each_member's_sign": {"agree": 3, "disagree": 0}, "on_each_pair's_order": {"agree": 3, "disagree": 0}, "mean_difference": -0.12, "mean_absolute_difference_as_percent_of_the_mean_size": 1.5, "mean_absolute_difference_in_changes_between_members_as_percent_of_their_mean_size": 28.1}, "r²SCAN-D4 against ωB97M-V": {"on_each_member's_sign": {"agree": 3, "disagree": 0}, "on_each_pair's_order": {"agree": 3, "disagree": 0}, "mean_difference": -0.193, "mean_absolute_difference_as_percent_of_the_mean_size": 2.4, "mean_absolute_difference_in_changes_between_members_as_percent_of_their_mean_size": 28.1}, "B2GP-PLYP-D3(BJ) against ωB97M-V": {"on_each_member's_sign": {"agree": 3, "disagree": 0}, "on_each_pair's_order": {"agree": 2, "disagree": 0, "too_close_to_tell": 1}, "mean_difference": 0.00667, "mean_absolute_difference_as_percent_of_the_mean_size": 0.8, "mean_absolute_difference_in_changes_between_members_as_percent_of_their_mean_size": 59.4}}}, {"quantity": "the adiabatic ionisation energy, in eV", "methods_and_checks": ["Single points in PySCF, in a triple-zeta basis with diffuse functions (quadruple zeta for CCSD(T)), on ωB97X-D3(BJ) structures, with a shared spin–orbit shift and, unless the value is vertical, zero-point energy. A member may never have been made. Each ion has the lowest form that any start reached. Other isomers weren't searched for, and may lie lower. The check that follows covers only the members that are marked as within it. On 23 measured adiabatic ionisation energies of transition metals' compounds (small oxides, carbonyls, Cp compounds and three monofluorides), ωB97M-V is off by a mean of 0.22 eV (2.9%), which passes the limit of 5% that was set beforehand, as do its trends."], "members": [{"member": "RuCpCl", "ωB97M-V": 7.79, "PBE0-D3(BJ)": 7.63, "r²SCAN-D4": 7.56, "B2GP-PLYP-D3(BJ)": 7.67, "CCSD(T)": 7.86}, {"member": "RuCpCl(CO)", "ωB97M-V": 7.86, "PBE0-D3(BJ)": 7.84, "r²SCAN-D4": 7.83, "B2GP-PLYP-D3(BJ)": 7.99}, {"member": "RuCpCl(CO)2", "ωB97M-V": 7.93, "PBE0-D3(BJ)": 7.9, "r²SCAN-D4": 7.89, "B2GP-PLYP-D3(BJ)": 8.01}], "agreement": {"margin": 0.05, "all methods": {"on_each_member's_sign": {"agree": 3, "disagree": 0}, "on_each_pair's_order": {"agree": 2, "disagree": 0, "too_close_to_tell": 1}}, "PBE0-D3(BJ) against ωB97M-V": {"on_each_member's_sign": {"agree": 3, "disagree": 0}, "on_each_pair's_order": {"agree": 3, "disagree": 0}, "mean_difference": -0.07, "mean_absolute_difference_as_percent_of_the_mean_size": 0.9, "mean_absolute_difference_in_changes_between_members_as_percent_of_their_mean_size": 100.0}, "r²SCAN-D4 against ωB97M-V": {"on_each_member's_sign": {"agree": 3, "disagree": 0}, "on_each_pair's_order": {"agree": 3, "disagree": 0}, "mean_difference": -0.1, "mean_absolute_difference_as_percent_of_the_mean_size": 1.3, "mean_absolute_difference_in_changes_between_members_as_percent_of_their_mean_size": 142.9}, "B2GP-PLYP-D3(BJ) against ωB97M-V": {"on_each_member's_sign": {"agree": 3, "disagree": 0}, "on_each_pair's_order": {"agree": 2, "disagree": 0, "too_close_to_tell": 1}, "mean_difference": 0.03, "mean_absolute_difference_as_percent_of_the_mean_size": 1.4, "mean_absolute_difference_in_changes_between_members_as_percent_of_their_mean_size": 178.6}}}, {"quantity": "the adiabatic electron affinity, in eV", "methods_and_checks": ["Single points in PySCF, in a triple-zeta basis with diffuse functions (quadruple zeta for CCSD(T)), on ωB97X-D3(BJ) structures, with a shared spin–orbit shift and, unless the value is vertical, zero-point energy. A member may never have been made. Each ion has the lowest form that any start reached. Other isomers weren't searched for, and may lie lower. The check that follows covers only the members that are marked as within it. On 36 measured adiabatic electron affinities of transition metals' compounds (mostly oxides and carbonyls, with only two halides), ωB97M-V is off by a mean of 0.20 eV (9.8%), which passes the limit of 12% that was set beforehand, as do its trends."], "members": [{"member": "RuCpCl", "note": "The quartet of RuCpCl⁻ lies too close to its doublet to be sure of its spin.", "ωB97M-V": 0.87, "PBE0-D3(BJ)": 0.79, "r²SCAN-D4": 0.81, "B2GP-PLYP-D3(BJ)": 0.74, "CCSD(T)": 0.8}, {"member": "RuCpCl(CO)", "ωB97M-V": 1.76, "PBE0-D3(BJ)": 1.77, "r²SCAN-D4": 1.83, "B2GP-PLYP-D3(BJ)": 1.77}, {"member": "RuCpCl(CO)2", "ωB97M-V": 1.08, "PBE0-D3(BJ)": 1.15, "r²SCAN-D4": 1.29, "B2GP-PLYP-D3(BJ)": 1.13}], "agreement": {"margin": 0.05, "all methods": {"on_each_member's_sign": {"agree": 3, "disagree": 0}, "on_each_pair's_order": {"agree": 3, "disagree": 0}}, "PBE0-D3(BJ) against ωB97M-V": {"on_each_member's_sign": {"agree": 3, "disagree": 0}, "on_each_pair's_order": {"agree": 3, "disagree": 0}, "mean_difference": 0.0, "mean_absolute_difference_as_percent_of_the_mean_size": 4.3, "mean_absolute_difference_in_changes_between_members_as_percent_of_their_mean_size": 16.9}, "r²SCAN-D4 against ωB97M-V": {"on_each_member's_sign": {"agree": 3, "disagree": 0}, "on_each_pair's_order": {"agree": 3, "disagree": 0}, "mean_difference": 0.0733, "mean_absolute_difference_as_percent_of_the_mean_size": 9.2, "mean_absolute_difference_in_changes_between_members_as_percent_of_their_mean_size": 30.3}, "B2GP-PLYP-D3(BJ) against ωB97M-V": {"on_each_member's_sign": {"agree": 3, "disagree": 0}, "on_each_pair's_order": {"agree": 3, "disagree": 0}, "mean_difference": -0.0233, "mean_absolute_difference_as_percent_of_the_mean_size": 5.1, "mean_absolute_difference_in_changes_between_members_as_percent_of_their_mean_size": 20.2}}}, {"quantity": "the peak of the total cross section for ionisation by electrons, in Å²", "methods_and_checks": ["The binary-encounter-Bethe (BEB) model, on PySCF's Hartree–Fock orbitals with its threshold moved to DFT's ionisation energy, or on G₀W₀'s levels from ωB97X-D3(BJ). Both have core potentials beyond Ne. On 1 measured peak cross section of a transition metal's compound, BEB on Hartree–Fock's levels is off by 0.30 Å² (2.0%), but that is too few to judge."], "members": [{"member": "RuCpCl", "BEB on Hartree–Fock's levels": 18.8, "BEB on G₀W₀'s levels": 22.0}, {"member": "RuCpCl(CO)", "BEB on Hartree–Fock's levels": 20.7, "BEB on G₀W₀'s levels": 24.5}, {"member": "RuCpCl(CO)2", "BEB on Hartree–Fock's levels": 23.0, "BEB on G₀W₀'s levels": 27.1}], "agreement": {"BEB on G₀W₀'s levels against BEB on Hartree–Fock's levels": {"on_each_member's_sign": {"agree": 3, "disagree": 0}, "on_each_pair's_order": {"agree": 3, "disagree": 0}, "mean_difference": 3.7, "mean_absolute_difference_as_percent_of_the_mean_size": 17.8, "mean_absolute_difference_in_changes_between_members_as_percent_of_their_mean_size": 21.4}}}, {"quantity": "the mean static electronic polarisability, in Å³", "methods_and_checks": ["ωB97M-V without its VV10 term, in PySCF, with all electrons in x2c-TZVPPall and diffuse functions. The polarisability is the electronic part alone, from the dipole in small static fields. The check that follows covers only the members that are marked as within it. On 16 measured polarisabilities (of hydrides, halides, three metallocenes and OsO4), ωB97M-V is off by a mean of 0.31 Å³ (3.6%), which passes the limit of 6% that was set beforehand, as do its trends."], "members": [{"member": "RuCpCl", "ωB97M-V": 14.5}, {"member": "RuCpCl(CO)", "ωB97M-V": 17.2}, {"member": "RuCpCl(CO)2", "ωB97M-V": 19.0}]}]}